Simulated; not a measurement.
{"formula": "BiCuOSe", "space_group": "P4/nmm", "property": "phonon spectrum", "method": {"name": "harmonic phonons by finite displacements in r²SCAN", "program": "The DFT code for the forces and phonopy 4.13 for the interpolation, with our own scripts for the force constants and sums", "known_error": "In our tests of r²SCAN on insulators without moments, the highest optical frequency at Γ, without any longitudinal shift, was typically 1.3% from the measured one (91 crystals) and the entropy at 298 K 1.2% (62), with nine in ten within about 6 and 4%, but one soft polar mode was 30% too low."}, "notes": ["The force constants are from frozen waves at 7 distinct wavevectors, on a superlattice that is at least 11 Å across.", "The LO–TO splitting is from Born charges and ε∞ found by perturbation theory with r²SCAN.", "The optical frequencies at Γ are without the shift of the longitudinal modes.", "The sums over the modes are given whether or not the crystal survives to each temperature, and leave out anharmonicity and thermal expansion.", "An instability between the calculated wavevectors could be missed, as could a weak one to a uniform strain.", "The Debye temperature is that of a Debye spectrum with the same mean frequency, and can lie far from the usual one, which rests on the sound waves.", "The dispersion's lines are in the reciprocal axes of the conventional cell, and run from Γ up to the wave that doubles the primitive cell. A point with * is interpolated, which is least sure for the lowest branches, and can make a real mode imaginary. At ζ = 0 the longitudinal modes have their shift for that direction.", "The vibrations are calculated without spin–orbit coupling, which can shift them with such heavy atoms.", "The remaining notes are on the crystal's structure and ground state.", "The ground state's two gaps alone don't show whether spin–orbit coupling has inverted the bands.", "r²SCAN puts Cu's and Ag's filled d levels too high, so such a compound's gap is typically 0.6 to 1.1 eV too narrow, and can close.", "With spin–orbit coupling a gap in r²SCAN is usually too narrow, unless the bands are inverted, so it needn't be nearer the real one than the gap without."], "structure": {"origin_choice": 2, "cell": {"a": 3.916, "c": 9.035}, "sites": [["Bi", "2c", 0.25, 0.25, 0.3612], ["Cu", "2a", 0.75, 0.25, 0], ["O", "2b", 0.75, 0.25, 0.5], ["Se", "2c", 0.25, 0.25, 0.8276]], "relaxed_in": "r²SCAN", "starting_structure": "a calculated one from the Materials Project"}, "values": {"has_imaginary_modes": false, "highest_frequency_cm-1": 495, "optical_frequencies_at_gamma_cm-1": [40, 40, 61, 61, 69, 69, 75, 90, 90, 102, 141, 148, 148, 151, 177, 251, 251, 354, 408, 419, 419], "highest_longitudinal_frequency_at_gamma_cm-1": 494, "frequencies_at_zone_boundary_cm-1": {"Z": [19, 19, 42, 42, 54, 58, 58, 69, 69, 69, 104, 105, 105, 142, 142, 154, 175, 178, 252, 252, 353, 419, 419, 495], "R": [50, 50, 58, 58, 61, 61, 74, 74, 84, 84, 131, 131, 133, 133, 159, 159, 170, 170, 335, 335, 358, 358, 392, 392], "X": [51, 51, 59, 59, 61, 61, 70, 70, 84, 84, 131, 131, 135, 135, 155, 155, 171, 171, 333, 333, 359, 359, 390, 390], "A": [65, 65, 69, 69, 69, 69, 78, 78, 88, 88, 151, 151, 159, 159, 161, 161, 170, 170, 238, 238, 281, 281, 457, 457], "M": [66, 66, 67, 67, 69, 69, 78, 78, 88, 88, 150, 150, 159, 159, 163, 163, 172, 172, 238, 238, 281, 281, 461, 461]}, "dispersion_cm-1": {"(ζ, 0, 0)": {"ζ = 0": [0, 0, 0, 40, 58, 61, 61, 69, 69, 75, 90, 102, 138, 141, 148, 148, 151, 177, 251, 354, 356, 408, 419, 419], "ζ = 1/8*": [16, 16, 39, 43, 60, 61, 65, 69, 72, 83, 96, 100, 140, 145, 148, 149, 151, 172, 257, 338, 372, 393, 417, 420], "ζ = 1/4*": [29, 33, 49, 61, 62, 66, 67, 69, 76, 96, 105, 109, 139, 145, 146, 154, 157, 170, 279, 328, 366, 380, 409, 414], "ζ = 3/8*": [42, 48, 55, 58, 62, 64, 68, 75, 80, 89, 121, 124, 139, 140, 147, 158, 165, 172, 318, 327, 345, 383, 391, 402], "ζ = 1/2": [51, 51, 59, 59, 61, 61, 70, 70, 84, 84, 131, 131, 135, 135, 155, 155, 171, 171, 333, 333, 359, 359, 390, 390]}, "(ζ, ζ, 0)": {"ζ = 0": [0, 0, 0, 40, 58, 61, 61, 69, 69, 75, 90, 102, 138, 141, 148, 148, 151, 177, 251, 354, 356, 408, 419, 419], "ζ = 1/8*": [24, 27, 48, 50, 61, 62, 69, 71, 81, 82, 89, 112, 139, 146, 148, 150, 152, 170, 240, 350, 374, 381, 405, 428], "ζ = 1/4*": [45, 45, 63, 63, 63, 70, 77, 77, 85, 85, 113, 134, 140, 149, 154, 155, 162, 168, 223, 334, 337, 357, 408, 443], "ζ = 3/8*": [53, 60, 66, 68, 68, 78, 78, 81, 81, 86, 140, 148, 153, 156, 157, 160, 171, 171, 224, 283, 298, 305, 444, 456], "ζ = 1/2": [66, 66, 67, 67, 69, 69, 78, 78, 88, 88, 150, 150, 159, 159, 163, 163, 172, 172, 238, 238, 281, 281, 461, 461]}, "(0, 0, ζ)": {"ζ = 0": [0, 0, 0, 40, 40, 61, 61, 69, 69, 90, 90, 92, 102, 148, 148, 151, 175, 177, 251, 251, 354, 419, 419, 494], "ζ = 1/8*": [8, 8, 16, 40, 40, 61, 61, 69, 69, 90, 92, 92, 103, 147, 147, 152, 175, 177, 251, 251, 354, 419, 419, 494], "ζ = 1/4*": [14, 14, 31, 41, 41, 59, 59, 69, 69, 84, 97, 97, 103, 145, 145, 153, 175, 177, 251, 251, 354, 419, 419, 494], "ζ = 3/8*": [18, 18, 41, 41, 45, 58, 58, 69, 69, 76, 103, 103, 104, 143, 143, 154, 175, 178, 252, 252, 353, 419, 419, 495], "ζ = 1/2": [19, 19, 42, 42, 54, 58, 58, 69, 69, 69, 104, 105, 105, 142, 142, 154, 175, 178, 252, 252, 353, 419, 419, 495]}}, "density_of_states": {"bin_width_cm-1": 25, "percent_of_modes": [1, 5, 23, 14, 3, 13, 17, 0, 0, 2, 2, 2, 3, 5, 2, 3, 3, 3, 1, 0]}, "mean_frequency_cm-1": 165, "mean_frequency_by_element_cm-1": {"Bi": 88, "Cu": 93, "O": 347, "Se": 131}, "debye_temperature_of_the_mean_frequency_K": 316, "widest_gap_cm-1": 43, "branch_groups": [{"branches": 18, "range_cm-1": [0, 178], "kinetic_energy_percent": {"Cu": 33, "Se": 33, "Bi": 33}}, {"branches": 6, "range_cm-1": [221, 495], "kinetic_energy_percent": {"O": 98}}], "zero_point_energy_meV_per_atom": 30.6, "vibrational_free_energy_meV_per_atom": {"50 K": 30, "100 K": 24, "200 K": 0, "298 K": -34, "600 K": -181, "1000 K": -436}, "vibrational_entropy_J_per_K_mol_atoms": {"50 K": 6.3, "100 K": 15.6, "200 K": 28.9, "298 K": 37.9, "600 K": 54.6, "1000 K": 67.2}, "isochoric_heat_capacity_J_per_K_mol_atoms": {"50 K": 10.1, "100 K": 16.6, "200 K": 21.5, "298 K": 23.2, "600 K": 24.5, "1000 K": 24.8}, "isochoric_specific_heat_at_298_K_J_per_g_K": 0.252, "mean_on_site_force_constant_N_per_m": {"Bi": 124, "Cu": 38, "O": 119, "Se": 90}, "rms_displacement_along_one_axis_at_298_K_Å": {"Bi": 0.1, "Cu": 0.144, "O": 0.092, "Se": 0.103}, "rms_displacement_along_one_axis_at_0_K_Å": {"Bi": 0.035, "Cu": 0.058, "O": 0.058, "Se": 0.044}, "rms_displacement_by_axis_at_298_K_Å": {"Bi": {"c": 0.1, "perpendicular to c": 0.1}, "Cu": {"c": 0.133, "perpendicular to c": 0.15}, "O": {"c": 0.1, "perpendicular to c": 0.087}, "Se": {"c": 0.104, "perpendicular to c": 0.103}}}, "measured": ["Measured: Debye temperature 243 K (polycrystal, from elastic constants, from ultrasonic speeds of sound).", "Measured: Debye temperature 243 K (298 K, from elastic constants)."], "ground_state": {"method": "r²SCAN", "program": "dft", "energy_above_hull_meV_per_atom": 0, "magnetic_order": "none"}, "notes_on_the_results": {"notes": ["The zone's boundary is listed only where a wave doubles the cell. The softest mode there has 89% of its kinetic energy on Bi, and moves the atoms mostly perpendicular to c. Bi moves furthest."]}, "run_times": {"this_property": ["r²SCAN single point (8 atoms, 512 k-points): 14 s on 4 vCPUs (AMD EPYC).", "r²SCAN single point, 30 runs: from 21 s (8 atoms, 512 k-points) to 3.5 min (32 atoms, 128 k-points) on 16 vCPUs (AMD EPYC), summing to 33 min.", "r²SCAN DFPT permittivity and Born charges with their ground state (8 atoms, 256 k-points, 1,014-point k-mesh for the density and further k-points of its own for the field's response): 49 s on 16 vCPUs (AMD EPYC).", "phonopy, phonon spectrum and thermal properties from given force constants (8 atoms): 2 s on 4 vCPUs (AMD EPYC).", "phonopy, phonon density of states from given force constants (8 atoms): 2 s on 4 vCPUs (AMD EPYC).", "phonopy, phonon dispersion from given force constants (8 atoms): 2 s on 4 vCPUs (Intel Xeon).", "Together these used 9.0 vCPU-hours."]}}